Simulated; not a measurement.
{"step": "Ni(tmeda)Cl2* → NiCl2* + tmeda*", "abbreviations": {"tmeda": "tetramethylethylenediamine, C6H16N2"}, "face": "NiAl(100)", "about": "Part of a network of reactions for the thermal atomic layer deposition of NiAl on itself. The slab was cut from the crystal at rev-vdW-DF2's lattice (a = 2.881 Å), and is 8.6 Å thick, with its lowest 57% of atoms held and Al outermost. In rev-vdW-DF2 its surface energy is 26% above that of the lowest face that was tried, (110), at chemical potentials midway between those of the film's equilibria with its two neighbouring solids. In rev-vdW-DF2's tests of this slab with Cl, CO and an adatom, a finer k-mesh than the energies' moved an energy of adsorption by up to 0.02 eV (1.4%), a wider cell (where the site was the same) by 0.007 eV (0.4%), and more held layers by 0.03 eV (1.9%), where the percentages are of those energies' mean size.", "method": "Plane-wave PAW DFT in our DFT code. rev-vdW-DF2 made the structures and vibrations, from starts that learned potentials proposed, and r²SCAN+rVV10, optB88-vdW and RPBE are single points on those structures. optB88-vdW is close kin to rev-vdW-DF2, so their agreement shows little, and RPBE has no dispersion, so it binds large fragments too weakly. A star marks what is adsorbed. Each fragment is alone in its cell on a clean face, where a film that grows is crowded and rough. Energies are electronic, with no zero-point energy unless they say so. The slab is Al72Ni54, with its lowest 72 atoms held, in a cell of 1.49 nm² by 30 Å, with a dipole correction. Its k-mesh is 2×2 shifted for structures and 3×3 shifted for energies, which are extrapolated from a Gaussian smearing of 0.2 eV. Each energy had a search for lower electronic states. rev-vdW-DF2's also tested for a magnet, and the other methods have spin only where it found one. Wavenumbers are with the slab held still, so by the reduced mass the stretch of a bond to one of its atoms is too low, by up to about half where that atom is much the lighter. Reactants and products are each at their lowest found, and apart, from runs that aren't among those timed here. For a metal complex that any cycle doses, a whole silane, H2, O2, O3 and N2O, that is only among the forms in which it lands from the gas. Free molecules and solids were relaxed in rev-vdW-DF2 too, in cells and meshes of their own, and each method has one cutoff for them and the slab. Atoms count as bonded within 1.22 times the sum of their covalent radii plus 0.1 Å, and hollows of different stacking aren't told apart.", "search": "The learned potential PET-MAD began 64 scans, and refined the lowest. Another learned potential climbed from 32 copies of the lowest tops. A second search began from a low pose of Ni(tmeda)Cl2* that DFT had relaxed. DFT tried 8 of the lowest paths, and a lower one may exist. Moves between sites and conformers are taken to be faster than the step. One calculator jumped between all these structures, which is the likely cause of any warning on its trajectory's energy.", "known_errors": ["Against 15 barriers of small molecules on Ru, Rh, Ir and NiAl, derived from measurements (three are those of functionals that match molecular beams, one of them RPBE), the mean absolute error was 0.41 eV (46% of the mean size) in rev-vdW-DF2, 0.50 (55%) in r²SCAN+rVV10, 0.35 (39%) in optB88-vdW and 0.16 (18%) in RPBE. On average rev-vdW-DF2 put the 7 from the gas 0.56 eV (77%) too low, the 5 splittings on the surface 0.29 eV (31%) too low and the 3 recombinations 0.28 eV (22%) too high. In rev-vdW-DF2, 29 differences between them of over 0.2 eV (0.87 on average) were 58% off, and 86% had the right sign. So rev-vdW-DF2 missed our pass mark (0.2 eV and 25%, with differences under 50% off and 85% right in sign). RPBE met it. Trends between faces are barely tested. No measured case had a halogen, a precursor or a large ligand, or was on Mo or a silicide.", "In all 26 whole reactions that were checked against tabulated enthalpies (of metal halides, carbonyls and RuO₄), all four methods put the way from the gaseous precursor to the film too far uphill, by a mean 1.6 to 1.9 eV a molecule (47% to 57% of the mean size). Their spread doesn't show this error, and how it's shared among the steps is unknown.", "A random 162 steps were searched again on PET-MAD alone, about three times as hard and from another seed. In rev-vdW-DF2 its top was over 0.1 eV lower (about 14% of a typical barrier) in 24, and that much higher in 11. Only 10 of the lower ones were converged saddles that lead to the products, and those were at most 0.5 eV lower.", "As a test of the program alone, VASP made r²SCAN+rVV10 single points on the same structures for 1099 steps of smaller fragments without spin. Its barriers differed from our DFT code's by a mean 0.004 eV (0.6% of their mean size), and by at most 0.03."], "outcome": "In DFT a rough band between a minimum of the reactants and one of the products showed no saddle above both, so the top is the highest minimum on it.", "top_above_the_reactants_eV": {"rev-vdW-DF2": 0.34, "r²SCAN+rVV10": 0.41, "optB88-vdW": 0.31, "RPBE": 0.23, "range": "0.18 eV, 56% of their mean size (0.10 eV without RPBE)"}, "top_above_the_free_molecule_eV": {"rev-vdW-DF2": -4.86, "r²SCAN+rVV10": -4.43, "optB88-vdW": -5.0, "RPBE": -3.07, "range": "1.93 eV, 44% of their mean size (0.57 eV without RPBE)", "signs": "agree"}, "reaction_energy_eV": {"rev-vdW-DF2": 0.0, "r²SCAN+rVV10": 0.08, "optB88-vdW": 0.05, "RPBE": -0.03, "range": "0.11 eV, of values near zero (0.08 eV without RPBE)", "signs": "too near zero to tell"}, "rates": {"about": "By transition-state theory, at kT/h over the highest in free energy of the top and the two sides, with no tunnelling, diffusion or count of equivalent paths. Where two fragments meet, a constant is per site, and is to be multiplied by both coverages. The adsorbate's atoms vibrate harmonically on a rigid slab, with imaginary modes and those under 50 cm⁻¹ raised to that, which understates the entropy of what is loosely bound.", "°C": [200, 300, 400], "forward": {"rev-vdW-DF2_zero_point_change_to_the_top_eV": -0.03, "rev-vdW-DF2_prefactor_over_the_top_at_300_°C_per_s": "3.3e+13", "log10_rate_constant_per_s": {"rev-vdW-DF2": [10.1, 10.8, 11.3], "r²SCAN+rVV10": [9.4, 10.2, 10.8], "optB88-vdW": [10.4, 11.1, 11.5], "RPBE": [11.3, 11.8, 12.2], "range": [1.9, 1.6, 1.4], "range_without_RPBE": [1.0, 0.9, 0.7]}}, "backward": {"rev-vdW-DF2_zero_point_change_to_the_top_eV": -0.01, "rev-vdW-DF2_prefactor_over_the_top_at_300_°C_per_s": "5.7e+13", "log10_rate_constant_per_s": {"rev-vdW-DF2": [10.1, 10.8, 11.4], "r²SCAN+rVV10": [10.2, 10.9, 11.4], "optB88-vdW": [10.9, 11.5, 11.9], "RPBE": [10.9, 11.5, 11.9], "range": [0.8, 0.7, 0.5], "range_without_RPBE": [0.8, 0.7, 0.5]}}, "from_the_gas": {"about": "Of an ideal gas that is trapped at every collision, and then either leaves or takes this step, on 15 sites a nm².", "collisions_per_site_and_s_at_10_Pa": [5200.0, 4700.0, 4300.0], "log10_chance_per_collision": {"rev-vdW-DF2": [0.0, 0.0, 0.0], "r²SCAN+rVV10": [0.0, 0.0, 0.0], "optB88-vdW": [0.0, 0.0, 0.0], "RPBE": [0.0, 0.0, 0.0], "range": [0.0, 0.0, 0.0], "range_without_RPBE": [0.0, 0.0, 0.0]}}}, "in_rev-vdW-DF2": {"apart": {"Ni(tmeda)Cl2*": "Ni to 4 Al; N to 1 Al; Cl to 1 Al (×2)", "NiCl2*": "Ni to 4 Al and 1 Ni; Cl to 1 Al (×2)", "tmeda*": "N to 1 Al (×2)"}, "along_the_path": {"before": {"eV_against_the_top_on_the_structures_mesh": 0.0, "parting_Ni1–N6_Å": 2.35, "bonded": "Ni to 4 Al; N to 1 Al; Cl to 1 Al (×2)"}, "top": {"eV_against_the_top_on_the_structures_mesh": 0.0, "parting_Ni1–N6_Å": 2.35, "bonded": "Ni to 4 Al; N to 1 Al; Cl to 1 Al (×2)"}, "after": {"eV_against_the_top_on_the_structures_mesh": -0.07, "parting_Ni1–N6_Å": 3.28, "bonded": "Ni to 4 Al and 1 Ni; N to 1 Al; Cl to 1 Al (×2)"}}, "at_the_top": {"bonds_to_the_slab_Å": {"Ni1–Al(s)": [2.31, 2.42, 2.61, 2.74], "N17–Al(s)": [2.3], "Cl26–Al(s)": [2.3], "Cl27–Al(s)": [2.25]}, "own_bonds_Å": {"C2–N6": 1.48, "N6–C7": 1.48, "N6–C11": 1.49, "C11–C14": 1.53, "C14–N17": 1.52, "N17–C18": 1.49, "N17–C22": 1.49, "Ni1–Cl26": 2.48, "Ni1–Cl27": 2.51}, "bader_charge_e": -2.39, "bader_charges_e": {"Ni1": -0.69, "C2": 0.3, "N6": -0.91, "C7": 0.28, "C11": 0.28, "C14": 0.26, "N17": -1.07, "C18": 0.27, "C22": 0.28, "Cl26": -0.8, "Cl27": -0.8}, "work_function_eV": {"clean": 4.24, "with_it": 3.29}, "largest_move_of_a_slab_atom_Å": 0.29, "wavenumbers_cm-1": "50 65 66 73 90 104 109 125 134 146 149 156 189 199 210 214 233 242 261 288 309 314 332 338 350 431 437 457 481 506 753 782 838 932 959 996 1010 1037 1043 1078 1086 1119 1129 1165 1169 1207 1219 1251 1282 1333 1367 1387 1390 1401 1410 1418 1421 1426 1428 1432 1434 1445 1447 1447 1456 2809 2855 2865 2870 2873 2902 2905 2936 2965 2982 2987 3008 3014 3017 3033 3054", "structure_Å": "Ni1 0.00 0.00 1.46; C2 -1.16 0.21 4.37; H3 -1.54 1.21 4.16; H4 -1.64 -0.19 5.28; H5 -0.08 0.29 4.55; N6 -1.38 -0.70 3.23; C7 -0.77 -2.01 3.55; H8 0.31 -1.89 3.66; H9 -0.97 -2.72 2.73; H10 -1.20 -2.42 4.48; C11 -2.84 -0.95 3.04; H12 -3.19 -1.56 3.90; H13 -2.94 -1.59 2.14; C14 -3.72 0.30 2.92; H15 -3.26 1.03 2.22; H16 -3.78 0.80 3.91; N17 -5.15 0.08 2.47; C18 -5.94 1.23 2.99; H19 -5.90 1.25 4.09; H20 -5.53 2.17 2.59; H21 -6.99 1.13 2.68; C22 -5.72 -1.15 3.08; H23 -6.79 -1.21 2.83; H24 -5.61 -1.13 4.18; H25 -5.23 -2.05 2.67; Cl26 2.27 -0.18 2.44; Cl27 0.03 2.37 2.29; Al(s) 2.41 0.09 0.17; Al(s) -1.70 0.10 -0.10; Al(s) 0.28 -1.91 0.01; Al(s) 0.33 2.18 0.06; Al(s) -5.60 0.08 0.22"}}, "notes": ["Whatever has over nine atoms other than H is in a wider cell than the rest. Each energy is taken against its own cell's clean slab."], "doubts": ["Some of these results are doubtful; see the notes after them."], "notes_on_the_results": {"doubts": ["Each method takes the free molecule at its own lowest spin, with 0 unpaired electrons in rev-vdW-DF2, but 2 in r²SCAN+rVV10 and 2 in RPBE. On the surface they all began from rev-vdW-DF2's spin, so one that favours another may bind it too weakly, by up to several tenths of an eV.", "On PET-MAD the molecule broke as it landed in 37 of 112 tries, so it probably also has a faster way to split than this one."]}, "run_times": ["a search for a fragment's poses with the learned potential PET-MAD (153 atoms): 1,703 s on 16 vCPUs (AMD EPYC).", "a search for a step's saddles with the learned potential PET-MAD, 2 runs (153 atoms): 2,085 to 9,555 s each on 16 vCPUs (AMD EPYC, Intel Xeon).", "rev-vdW-DF2 search for a saddle and its ends in our DFT code, with the learned potential PET-MAD choosing the steps, 2 runs (153 atoms): 2,456 to 6,032 s each on 16 vCPUs (AMD EPYC, Intel Xeon).", "rev-vdW-DF2 relaxation of a slab in our DFT code (126 atoms): 69 s on 16 vCPUs (Intel Xeon).", "rev-vdW-DF2 single point on a slab in our DFT code, with a search for lower electronic states, 3 runs (126 to 153 atoms): 56 to 1,028 s each on 16 vCPUs (AMD EPYC, Intel Xeon).", "r²SCAN+rVV10 single point on a slab in our DFT code, with a search for lower electronic states, 2 runs (126 to 153 atoms): 306 to 351 s each on 16 vCPUs (AMD EPYC).", "optB88-vdW single point on a slab in our DFT code, with a search for lower electronic states, 2 runs (126 to 153 atoms): 290 to 435 s each on 16 vCPUs (Intel Xeon).", "RPBE single point on a slab in our DFT code, with a search for lower electronic states, 2 runs (126 to 153 atoms): 76 to 79 s each on 16 vCPUs (AMD EPYC).", "searches for saddles and their ends with a learned potential, and not DFT (153 atoms): 31 s on one shared H100.", "rev-vdW-DF2 force constants of an adsorbate by finite differences in our DFT code, 5 runs (153 atoms): 771 to 2,349 s each on 16 vCPUs (AMD EPYC, Intel Xeon)."]}